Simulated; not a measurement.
{"formula": "TaNbRhAu", "space_group": "P4mm", "property": "optical response and colour of a metal", "method": {"name": "r²SCAN", "program": "dft", "known_error": "In our tests on 21 metals, its reflectance near 633 nm missed the measured one by 4 percentage points in the median, but by 19 to 28 in copper, TiN and AuAl₂, and in an earlier test by 38 in VN."}, "notes": ["The spectrum is that of independent particles, without local fields or spin–orbit coupling. The free electrons' damping isn't calculated, but taken as 0.1 eV. The transitions between bands are smeared by 0.1 eV, and their lifetimes, which would smooth peaks and dips, are left out.", "A reflectance is a flat surface's at normal incidence, and the colour is that of its mirror reflection in daylight. They and ε are means over polarisations. The film is free-standing and has that mean ε, and the sunlight is AM1.5G. The sphere is far smaller than the wavelength, and a value for a range is a mean over photon energy. The dip is the lowest clear local minimum from 390 to 750 nm, and its place is only rough.", "r²SCAN puts the filled d bands of Au too high, so any transitions from them begin too low, in a true metal by some tenths of an eV.", "The lowest plasmon is taken as the first energy at which ε₁ rises through zero with an ε₂ under 2, or under 5 if that zero is sharp. The strongest peak of energy loss can lie far higher. Over 8 eV ε₁ often grazes zero, so the plasmon can be many eV wide, and another zero could have counted. Its energy hasn't been tested against measurement."], "values": {"unscreened_plasma_energy_of_free_electrons_eV": 4.14, "least_unscreened_plasma_energy_over_polarisations_eV": 2.88, "polarisation_of_plasmon_and_onset": "across c", "lowest_plasmon_eV": 14.42, "interband_onset_eV": null, "reflectance_percent": {"450 nm": 57, "550 nm": 57, "633 nm": 53, "650 nm": 54}, "permittivity_at_633_nm": {"ε1": 8.5, "ε2": 25}, "dip_in_reflectance": {"wavelength_nm": 740, "reflectance_percent": 52}, "interband_ε2": {"0.5 eV": 47, "0.75 eV": 42, "1 eV": 38, "1.25 eV": 32, "1.5 eV": 23, "2 eV": 24, "3 eV": 22, "5 eV": 12}, "colour_CIELAB": {"L*": 79, "a*": -2, "b*": -1, "C*": 3}, "sunlight_absorbed_by_an_opaque_piece_percent": 42, "daylight_through_a_10_nm_film_percent": 16, "width_of_hyperbolic_range_eV": 0.0, "absorption_of_a_small_sphere_in_water_um2_per_um3": {"400 to 700 nm": 9.3, "700 to 1350 nm": 4.4}, "mean_interband_ε2_from_800_to_2500_nm": 36}, "structure": {"cell": {"a": 3.293, "c": 6.21}, "sites": [["Ta", "1a", 0, 0, 0], ["Nb", "1b", 0.5, 0.5, 0.2874], ["Rh", "1b", 0.5, 0.5, 0.7981], ["Au", "1a", 0, 0, 0.5301]], "relaxed_in": "r²SCAN", "starting_structure": "a calculated one from the Alexandria database"}, "ground_state": {"method": "r²SCAN", "program": "dft", "energy_above_hull_meV_per_atom": 51, "magnetic_order": "none"}, "notes_on_the_results": {"notes": ["The free electrons' plasma energy is 4.14 eV (4.6 across c and 2.9 along c). The plasmon is given for light polarised across c, where the crystal conducts best. That polarisation's ε₁ first rises through zero at 1.37 eV, but with an ε₂ of 24 that is too damped to count as a plasmon. The lowest zero that is sharp, or has little loss, is the plasmon at 14.42 eV.", "For light polarised across c, the ε₂ of the transitions between bands is already over 1 at 0.3 eV, the lowest energy that is looked at, so no onset is given. A clear window, in which it stays under 1 just above the plasmon, is looked for only where the plasmon lies under 5 eV.", "At 633 nm, depending on the polarisation, it reflects 56% across c and 48% along c, a contrast of 7 points by the unrounded values.", "The absorption of a small sphere of it in water has no strong, clear peak between 0.5 and 5 eV, but rises to 44 μm² per μm³ by 5 eV. The sphere's plasmon needs ε₁ near −3.5 and a small ε₂.", "From 0.43 eV to 1.37 eV, ε₁ is negative for one polarisation and positive for another, and that is the widest of several such stretches. But to count as hyperbolic it has to be larger in size than ε₂ in both, and no such range is 0.05 eV wide. Within that stretch it comes nearest at 0.52 eV, where ε is −36 + 72i across c and 15 + 30i along c."]}, "run_times": {"this_property": ["r²SCAN single point with independent-particle optics (4 atoms, 968 k-points, 484-point k-mesh for the optics, 68 bands, k·p interpolation between the k-points): 40 s on 4 vCPUs (AMD EPYC)."]}}